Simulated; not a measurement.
{"formula": "Y3NTe3", "space_group": "P2_1/c", "property": "spin–orbit splittings at the band edges", "method": {"name": "r²SCAN with spin–orbit coupling", "program": "dft", "known_error": "In our tests on 11 semiconductors with no atom heavier than tellurium, r²SCAN's split-off energies were typically 5% under the measured ones (in Carrier and Wei, arXiv:cond-mat/0403409), while its gaps are usually too narrow, and its spin splittings have had only one test against measurement (Sakano et al., arXiv:1205.3005)."}, "notes": ["The bands, and so the gap, were made self-consistent with spin–orbit coupling, with no atom moved.", "The crystal has an inversion, which with time reversal keeps every level twofold, so no band's spins are split.", "Coordinates of k are in the reciprocal axes of the conventional cell.", "The remaining notes are on the crystal's structure and ground state.", "The gap in r²SCAN+rVV10 is typically 20 to 30% too narrow, by our tests.", "With spin–orbit coupling a gap in r²SCAN+rVV10 is usually too narrow, so it needn't be nearer the real one than the gap without."], "caution": "Some of these results are doubtful; see the notes after them.", "values": {"r²SCAN_gap_without_the_coupling_eV": 1.46, "r²SCAN_gap_with_the_coupling_eV": 1.3, "valence_top_at": "Γ", "conduction_bottom_at": "zone-boundary point k = (0.5, 0, 0)", "valence_spin_splitting_meV": 0, "valence_spin_splitting_coefficient_α_eV_Å": 0, "conduction_spin_splitting_meV": 0, "conduction_spin_splitting_coefficient_α_eV_Å": 0}, "structure": {"cell": {"a": 8.086, "b": 11.914, "c": 8.629, "beta": 108.86}, "sites": [["Y", "4e", 0.1028, 0.0236, 0.3622], ["Y", "4e", 0.2668, 0.7095, 0.1547], ["Y", "4e", 0.3391, 0.0882, 0.7952], ["N", "4e", 0.1734, 0.5349, 0.1238], ["Te", "4e", 0.0083, 0.234, 0.6871], ["Te", "4e", 0.2757, 0.5202, 0.5862], ["Te", "4e", 0.4536, 0.1916, 0.517]], "relaxed_in": "r²SCAN+rVV10", "starting_structure": "a calculated one from the Materials Project"}, "ground_state": {"method": "r²SCAN+rVV10", "program": "dft", "energy_above_hull_meV_per_atom": 0, "magnetic_order": "none"}, "notes_on_the_results": {"notes": ["Without the coupling, the valence edge at Γ has three levels within 482 meV. With it, the second pair of levels there lies 292 meV lower than the first, and the third 658 meV lower. The closest fit to one threefold level has a split-off energy of 381 meV. That doesn't count as a value, since levels so far apart may be unrelated, and fit by chance.", "Without the coupling, the conduction edge isn't a threefold level that lies clear of the other bands, so it gets no split-off energy.", "The remaining notes are on the crystal's structure and ground state.", "The ground state's band edges weren't searched for again with spin–orbit coupling, so its gap with that may be too wide."]}, "run_times": {"this_property": ["r²SCAN single point (28 atoms, 12 k-points): 27 s on 4 vCPUs (AMD EPYC).", "r²SCAN single point (28 atoms, 48 k-points): 18 s on 16 vCPUs (AMD EPYC).", "r²SCAN single point with band energies, 2 runs (28 atoms, 12 k-points): 15 s (bands at 25 k-points) and 36 s (bands at 62 k-points) on 16 vCPUs (AMD EPYC).", "r²SCAN+SOC single point with band energies (28 atoms, 12 k-points, with a search for the band edges over many further k-points): 60 s on 16 vCPUs (AMD EPYC).", "Together these used 36 vCPU-minutes."]}}